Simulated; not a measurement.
{"step": "CH3N(CH3)CHC(CH2)O* → CH3N(CH2)CHC(CH2)O* + H*", "face": "δ-Ni₂Si(100)", "about": "Part of a network of reactions for the thermal atomic layer deposition of Ni2Si on itself. The slab was cut from the crystal at rev-vdW-DF2's lattice (a = 5.016, b = 3.715, c = 7.040 Å), and is 6.9 Å thick, with its lowest 44% of atoms held and Ni outermost. In rev-vdW-DF2 it had the lowest surface energy, by only 1 to 3%, of 57 endings of 9 low-index faces that aren't polar, each in its smallest cell, at chemical potentials midway between those of the film's equilibria with its two neighbouring solids. In rev-vdW-DF2's tests of this slab with Cl, CO and an adatom, a finer k-mesh than the energies' moved an energy of adsorption by up to 0.007 eV (0.5%), a wider cell (where the site was the same) by 0.009 eV (0.7%), and more held layers by 0.07 eV (5.0%), where the percentages are of those energies' mean size. The film is taken to be this form of the crystal, though it may grow in another, or be amorphous.", "method": "Plane-wave PAW DFT in our DFT code. rev-vdW-DF2 made the structures and vibrations, from starts that learned potentials proposed, and r²SCAN+rVV10, optB88-vdW and RPBE are single points on those structures. optB88-vdW is close kin to rev-vdW-DF2, so their agreement shows little, and RPBE has no dispersion, so it binds large fragments too weakly. A star marks what is adsorbed. Each fragment is alone in its cell on a clean face, where a film that grows is crowded and rough. Energies are electronic, with no zero-point energy unless they say so. The slab is Ni48Si24, with its lowest 32 atoms held, in a cell of 1.05 nm² by 25 Å, with a dipole correction. Its k-mesh is 2×2 shifted for structures and 3×3 for energies, which are extrapolated from a Gaussian smearing of 0.2 eV. Each energy had a search for lower electronic states. rev-vdW-DF2's also tested for a magnet, and the other methods have spin only where it found one. Wavenumbers are with the slab held still, so by the reduced mass the stretch of a bond to one of its atoms is too low, by up to about half where that atom is much the lighter. Reactants and products are each at their lowest found, and apart, from runs that aren't among those timed here. Atoms count as bonded within 1.22 times the sum of their covalent radii plus 0.1 Å, and hollows of different stacking aren't told apart.", "search": "The learned potential PET-MAD began 18 scans and 40 guesses with the bonds half made, and refined the lowest, which it also tried at 24 other places. Another learned potential climbed from 32 copies of the lowest tops. DFT tried 3 of the lowest paths, and a lower one may exist. Moves between sites and conformers are taken to be faster than the step. One calculator jumped between all these structures, which is the likely cause of any warning on its trajectory's energy.", "known_errors": ["Against 15 barriers of small molecules on Ru, Rh, Ir and NiAl, derived from measurements (three are those of functionals that match molecular beams, one of them RPBE), the mean absolute error was 0.41 eV (46% of the mean size) in rev-vdW-DF2, 0.50 (55%) in r²SCAN+rVV10, 0.35 (39%) in optB88-vdW and 0.16 (18%) in RPBE. On average rev-vdW-DF2 put the 7 from the gas 0.56 eV (77%) too low, the 5 splittings on the surface 0.29 eV (31%) too low and the 3 recombinations 0.28 eV (22%) too high. In rev-vdW-DF2, 29 differences between them of over 0.2 eV (0.87 on average) were 58% off, and 86% had the right sign. So rev-vdW-DF2 missed our pass mark (0.2 eV and 25%, with differences under 50% off and 85% right in sign). RPBE met it. Trends between faces are barely tested. No measured case had a halogen, a precursor or a large ligand, or was on Mo or a silicide.", "A random 162 steps were searched again on PET-MAD alone, about three times as hard and from another seed. In rev-vdW-DF2 its top was over 0.1 eV lower (about 14% of a typical barrier) in 24, and that much higher in 11. Only 10 of the lower ones were converged saddles that lead to the products, and those were at most 0.5 eV lower.", "As a test of the program alone, VASP made r²SCAN+rVV10 single points on the same structures for 1099 steps of smaller fragments without spin. Its barriers differed from our DFT code's by a mean 0.004 eV (0.6% of their mean size), and by at most 0.03."], "outcome": "The top is a saddle that was converged on DFT's forces, with a negative curvature along its mode. DFT relaxations from its two sides gave the structures before and after it. Those could stop at 0.05 eV/Å, so either may be a shelf and no true minimum.", "top_above_the_reactants_eV": {"rev-vdW-DF2": 1.01, "r²SCAN+rVV10": 0.99, "optB88-vdW": 1.08, "RPBE": 1.12, "range": "0.13 eV, 12% of their mean size (0.09 eV without RPBE)"}, "reaction_energy_eV": {"rev-vdW-DF2": 0.37, "r²SCAN+rVV10": 0.37, "optB88-vdW": 0.41, "RPBE": 0.46, "range": "0.09 eV, 22% of their mean size (0.04 eV without RPBE)", "signs": "agree"}, "rates": {"about": "By transition-state theory, at kT/h over the highest in free energy of the top and the two sides, with no tunnelling, diffusion or count of equivalent paths. Where two fragments meet, a constant is per site, and is to be multiplied by both coverages. The adsorbate's atoms vibrate harmonically on a rigid slab, with imaginary modes and those under 50 cm⁻¹ raised to that, which understates the entropy of what is loosely bound.", "°C": [200, 300, 400], "forward": {"rev-vdW-DF2_zero_point_change_to_the_top_eV": -0.16, "rev-vdW-DF2_prefactor_over_the_top_at_300_°C_per_s": "7.6e+12", "log10_rate_constant_per_s": {"rev-vdW-DF2": [3.8, 5.5, 6.6], "r²SCAN+rVV10": [4.0, 5.6, 6.7], "optB88-vdW": [3.1, 4.8, 6.1], "RPBE": [2.6, 4.4, 5.8], "range": [1.4, 1.2, 0.9], "range_without_RPBE": [0.9, 0.8, 0.6]}}, "backward": {"rev-vdW-DF2_zero_point_change_to_the_top_eV": 0.0, "rev-vdW-DF2_prefactor_over_the_top_at_300_°C_per_s": "8.0e+12", "log10_rate_constant_per_s": {"rev-vdW-DF2": [6.1, 7.4, 8.2], "r²SCAN+rVV10": [6.3, 7.5, 8.3], "optB88-vdW": [5.8, 7.1, 8.0], "RPBE": [5.9, 7.2, 8.0], "range": [0.5, 0.4, 0.3], "range_without_RPBE": [0.5, 0.4, 0.3]}}}, "in_rev-vdW-DF2": {"apart": {"CH3N(CH3)CHC(CH2)O*": "C to 1 Ni (×3); O to 1 Ni; N to 1 Ni", "CH3N(CH2)CHC(CH2)O*": "C to 1 Ni (×3); O to 1 Si", "H*": "H to 2 Ni"}, "along_the_path": {"before": {"eV_against_the_top_on_the_structures_mesh": -0.63, "parting_C9–H12_Å": 1.13, "bonded": "C to 1 Ni (×2); O to 1 Si"}, "top": {"eV_against_the_top_on_the_structures_mesh": 0.0, "parting_C9–H12_Å": 1.64, "bonded": "C to 1 Ni (×3); O to 1 Si; H to 1 Ni"}, "after": {"eV_against_the_top_on_the_structures_mesh": -0.32, "parting_C9–H12_Å": 2.41, "bonded": "C to 2 Ni; C to 1 Ni (×3); O to 1 Si; H to 1 Ni and 1 Si"}}, "at_the_top": {"bonds_to_the_slab_Å": {"C1–Ni(s)": [2.1], "C4–Ni(s)": [2.0], "O5–Si(s)": [1.77], "C9–Ni(s)": [2.15], "H12–Ni(s)": [1.49]}, "own_bonds_Å": {"C1–C4": 1.43, "C4–O5": 1.38, "C4–C6": 1.42, "C6–N8": 1.36, "N8–C9": 1.42, "N8–C13": 1.46}, "bader_charge_e": -0.83, "bader_charges_e": {"C1": -0.15, "C4": 0.46, "O5": -1.28, "C6": 0.42, "N8": -1.11, "C9": 0.24, "C13": 0.33}, "work_function_eV": {"clean": 4.95, "with_it": 3.92}, "d_band_centre_of_the_bonded_atoms_when_clean_eV": -1.33, "largest_move_of_a_slab_atom_Å": 0.31, "wavenumbers_cm-1": "844i 79 91 140 166 186 217 245 290 327 367 379 414 440 481 582 612 640 691 731 767 833 859 884 971 1007 1084 1100 1129 1185 1268 1292 1368 1400 1404 1416 1429 1441 1511 1928 2881 2936 2984 2987 3057 3070 3075 3092", "structure_Å": "C1 0.00 0.00 1.72; H2 0.59 0.71 2.30; H3 -1.08 0.21 1.64; C4 0.36 -1.38 1.74; O5 -0.53 -2.34 1.28; C6 1.67 -1.72 2.18; H7 2.34 -0.91 2.46; N8 2.14 -2.97 2.44; C9 3.51 -3.25 2.20; H10 3.89 -4.04 2.85; H11 4.13 -2.35 2.26; H12 3.33 -4.39 1.03; C13 1.26 -4.13 2.58; H14 0.30 -3.83 3.00; H15 1.08 -4.62 1.61; H16 1.76 -4.85 3.25; Ni(s) 1.18 -0.59 0.09; Si(s) -0.42 -2.43 -0.48; Ni(s) 3.94 -3.41 0.09"}}, "run_times": ["a search for a fragment's poses with the learned potential PET-MAD (88 atoms): 731 s on 16 vCPUs (Intel Xeon).", "a search for a step's saddles with the learned potential PET-MAD (88 atoms): 840 s on 16 vCPUs (AMD EPYC).", "rev-vdW-DF2 search for a saddle and its ends in our DFT code, with the learned potential PET-MAD choosing the steps (88 atoms): 912 s on 16 vCPUs (AMD EPYC).", "rev-vdW-DF2 relaxation of a slab in our DFT code (72 atoms): 23 s on 16 vCPUs (AMD EPYC).", "rev-vdW-DF2 single point on a slab in our DFT code, with a search for lower electronic states, 3 runs (72 to 88 atoms): 17 to 563 s each on 16 vCPUs (AMD EPYC, Intel Xeon).", "r²SCAN+rVV10 single point on a slab in our DFT code, with a search for lower electronic states, 2 runs (72 to 88 atoms): 100 to 676 s each on 16 vCPUs (AMD EPYC, Intel Xeon).", "optB88-vdW single point on a slab in our DFT code, with a search for lower electronic states, 2 runs (72 to 88 atoms): 37 to 55 s each on 16 vCPUs (AMD EPYC).", "RPBE single point on a slab in our DFT code, with a search for lower electronic states, 2 runs (72 to 88 atoms): 30 to 55 s each on 16 vCPUs (AMD EPYC, Intel Xeon).", "searches for saddles and their ends with a learned potential, and not DFT (88 atoms): 23 s on one shared H100.", "rev-vdW-DF2 force constants of an adsorbate by finite differences in our DFT code, 3 runs (88 atoms): 496 to 1,992 s each on 16 vCPUs (AMD EPYC, Intel Xeon)."]}